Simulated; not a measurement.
{"formula": "SrCaPd2", "space_group": "P4/mmm", "property": "plasma frequency and Fermi velocity", "method": {"name": "r²SCAN", "program": "The DFT code and BoltzTraP2 26.3.1", "known_error": "In our tests on 28 metals, its plasma frequencies missed the measured ones by 13% in the median and were mostly too high, most of all in the magnets Fe and FeSn, at 1.7 and 2.6 times the measured."}, "notes": ["BoltzTraP2 interpolated the bands from 1330 irreducible k-points. The sums over the Fermi surface are at 300 K, without spin–orbit coupling. The plasma frequency is Drude's, unscreened. All electrons are taken to have one mean free path λ, which isn't calculated. Correlations that make electrons heavier are left out."], "structure": {"cell": {"a": 3.618, "c": 7.17}, "sites": [["Sr", "1a", 0, 0, 0], ["Ca", "1b", 0, 0, 0.5], ["Pd", "2h", 0.5, 0.5, 0.2788]], "relaxed_in": "r²SCAN", "starting_structure": "a calculated one from the Alexandria database"}, "values": {"plasma_frequency_eV": 3.58, "rms_fermi_velocity_1e5_m_per_s": 5.57, "resistivity_times_mean_free_path_1e-16_ohm_m2": 24.8, "lowest_plasma_frequency_eV": 3.39, "highest_plasma_frequency_eV": 3.92, "resistivity_times_mean_free_path_along_best_axis_1e-16_ohm_m2": 22.2, "resistivity_times_mean_free_path_along_worst_axis_1e-16_ohm_m2": 26.3}, "ground_state": {"method": "r²SCAN", "program": "dft", "energy_above_hull_meV_per_atom": 49, "magnetic_order": "none"}, "notes_on_the_results": {"notes": ["The plasma frequency is 3.39 eV in the ab plane and 3.92 along c, with a root mean square of 3.58. On their own k-mesh, these sums have 0.37 states per eV and atom at the Fermi level.", "The resistivity times λ is 26.3 × 10⁻¹⁶ Ω m² in the ab plane and 22.2 along c, with a harmonic mean of 24.8.", "The remaining notes are on the crystal's structure and ground state.", "Another structure of this formula, one from Alexandria in space group Amm2, lies 33 meV per atom below the crystal."]}, "run_times": {"this_property": ["r²SCAN single point with band energies, 6 runs (4 atoms, 486 k-points): from 12 s (bands at 216 k-points) to 28 s (bands at 500 k-points) on 4 vCPUs, summing to 1.9 min.", "r²SCAN single point with band energies (4 atoms, 486 k-points, bands at 1,330 k-points): 10 s on 16 vCPUs (AMD EPYC).", "BoltzTraP2, band interpolation and Boltzmann transport, 4 runs (4 atoms, 4 bands): from 8 s (216 irreducible k-points) to 18 s (1,330 irreducible k-points) on 4 vCPUs (Intel Xeon), summing to 45 s.", "Together these used 13 vCPU-minutes."]}}